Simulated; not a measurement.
{"formula": "TbDyO2Se", "space_group": "P3m1", "property": "refractive index and optical absorption", "method": {"name": "r²SCAN by independent particles, moved to HSE06's gap, without excitons, local fields, phonons or spin–orbit coupling", "program": "our DFT code", "known_error": "We have no test with 4f electrons held in the core, and in our tests on 54 other crystals with direct gaps over 1.2 eV, it missed the refractive index measured below the gap by 3% on average."}, "notes": ["The 4f electrons of Tb and Dy are held in the core, so every transition from or to them is missing, and the real crystal can absorb light below these onsets.", "The onsets share the error of HSE06's gap. In our tests on six semiconductors with 4f electrons in the core, HSE06's gap was narrower than the measured one, mostly an edge of absorption, by 0.35 eV on average and by up to 0.6.", "The remaining notes are on the crystal's structure and ground state.", "Tb and Dy are calculated as trivalent, with their 4f electrons held in the core, so those moments and levels are left out. Their PAW files are pslibrary's, regenerated with an added f projector that was set by agreement with VASP.", "Tb's filled 4f level can really lie above the anions' bands, and narrow the gap greatly.", "The gap in r²SCAN is usually too narrow, unless a real 4f level lies inside it."], "structure": {"cell": {"a": 3.837, "c": 6.805}, "sites": [["Tb", "1a", 0, 0, 0], ["Dy", "1b", "1/3", "2/3", 0.4181], ["O", "1a", 0, 0, 0.3357], ["O", "1b", "1/3", "2/3", 0.0852], ["Se", "1c", "2/3", "1/3", 0.7082]], "relaxed_in": "r²SCAN", "starting_structure": "a calculated one from the Open Quantum Materials Database"}, "values": {"refractive_index_at_long_wavelengths": 2.25, "electronic_permittivity": 5.05, "refractive_index_at_589_nm": 2.32, "refractive_index_at_589_nm_by_polarisation": {"across c": 2.31, "along c": 2.34}, "birefringence_at_long_wavelengths": 0.035, "birefringence_at_589_nm": 0.036, "abbe_number": 24, "onset_of_direct_absorption_at_1_per_μm_eV": 4.12, "onset_above_band_gap_eV": 1.0, "onset_of_direct_absorption_at_10_per_μm_eV": 4.82, "direct_absorption_at_589_nm_per_μm": 0, "efficiency_of_an_ideal_solar_cell_0.5_μm_thick_by_direct_absorption_percent": 0.1}, "ground_state": {"method": "r²SCAN", "program": "our DFT code", "energy_above_hull_meV_per_atom": 0, "magnetic_order_without_4f_moments": "none"}, "notes_on_the_results": {"notes": ["Every transition is moved up by 0.51 eV, which makes the least direct gap 3.35 eV, as in HSE06. The band gap in HSE06 is 3.13 eV, and without phonons nothing is absorbed between the two.", "The transition across r²SCAN's least direct gap, at Γ, is weak: its Kane energy 2|p|²/m is 0.03 eV, as a mean over polarisations (0.05 across c and 0.00 along c). That is summed over the 2 transitions within about 0.03 eV of the lowest. The first transition at that point whose mean Kane energy is 1 eV or more lies 0.84 eV higher.", "Direct absorption that is under 1 per μm, but can still matter in a thick piece, begins at the least direct gap of 3.35 eV.", "Some polarisation reaches 1 per μm at 4.09 eV, and at 4.20 eV all of them do, a spread of 0.11 eV. By axis, it is first reached at 4.09 eV across c and 4.20 eV along c.", "Up to 10 eV, the mean ε₂, smoothed by 0.1 eV, has a peak of 12 at 7.7 eV.", "Sunlight (AM1.5G) offers 1.3 mA/cm² above the band gap of 3.13 eV, of which a film 500 nm thick on a mirror, with no reflection at its front, absorbs 0.0 by direct transitions. With only the radiative loss of a perfect absorber with that gap, a film's efficiency would be 0.1%."]}, "run_times": {"this_property": ["Our DFT code, HSE06 single point (5 atoms, 144 k-points): 17 s on 16 vCPUs (Intel Xeon).", "Our DFT code, r²SCAN single point with independent-particle optics (5 atoms, 243 k-points, 54 bands, k·p interpolation between the k-points): 63 s on 4 vCPUs (Intel Xeon).", "Our DFT code, r²SCAN single point with independent-particle optics (5 atoms, 243 k-points, 1 k-point for the optics, 20 empty bands): 20 s on 4 vCPUs (Intel Xeon).", "Together these used 10 vCPU-minutes."]}}